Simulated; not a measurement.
{"series": "exchange with a surface group, as the strain changes (reaction: GeH₄(g) + H* → GeH₃* + H₂(g); crystal: Si; face: (001)-2×1; cover of the other sites: H; at a surface Si atom)", "what_changes": "the strain", "about": "These values are gathered from the members' own records, and the series may have further members that aren't given here. A pair of members is compared in the methods that have both. The methods disagree on it if two put it in opposite orders, each by more than any stated margin, and it's otherwise too close to tell if one is within that margin. Signs are counted likewise. A percentage is null where the mean size is within the margin. Agreement between methods doesn't show that they're right.", "quantities": [{"quantity": "the barrier from the lowest earlier minimum on the surface to the saddle, in eV", "methods_and_checks": ["Plane-wave PAW DFT on slabs in the DFT code, with no zero-point terms. A learned potential proposed the structures, r²SCAN+rVV10 converged them, and any other method is a single point on those. This sort of step hasn't been checked against measurements. Where 17 of our saddles' energies from the gas were set against experiments, mostly for small molecules on silicon and metals, r²SCAN+rVV10 was off by 0.38 eV on average (70% of their mean size), and too low in 16. On the same structures the error was 0.30 eV (55%) in rev-vdW-DF2, 0.28 eV (51%) in RPBE. RPBE has no dispersion term, so can put a state that dispersion binds, as it does a large adsorbed molecule, far too high. The methods' agreement is therefore also counted without it. A value “on a cluster” is a hybrid's on the slab, corrected to the named method on a cluster that is cut from it, and so isn't independent of that hybrid's."], "members": [{"member": "strained by −3.0% in its plane", "note": "Its value was withheld."}, {"member": "strained by −1.5% in its plane", "note": "Its own record lists a doubt.", "r²SCAN+rVV10": 2.09, "CCSD(T) on a cluster": 2.24, "HSE06-D3(BJ)": 2.17, "rev-vdW-DF2": 1.95, "RPBE": 1.98, "ωB97M-V": 2.27}, {"member": "none", "r²SCAN+rVV10": 2.08, "CCSD(T) on a cluster": 2.24, "HSE06-D3(BJ)": 2.16, "rev-vdW-DF2": 1.94, "RPBE": 1.99, "ωB97M-V": 2.27}, {"member": "strained by +1.5% in its plane", "note": "Its own record lists a doubt.", "r²SCAN+rVV10": 2.13, "CCSD(T) on a cluster": 2.31, "HSE06-D3(BJ)": 2.23, "rev-vdW-DF2": 2.0, "RPBE": 1.93, "ωB97M-V": 2.33}, {"member": "strained by +3.0% in its plane", "note": "Its value was withheld."}], "agreement": {"margin": 0.03, "all methods but CCSD(T) on a cluster and RPBE": {"on_each_member's_sign": {"agree": 3, "disagree": 0}, "on_each_pair's_order": {"agree": 2, "disagree": 0, "too_close_to_tell": 1}}, "all methods": {"on_each_member's_sign": {"agree": 3, "disagree": 0}, "on_each_pair's_order": {"agree": 0, "disagree": 2, "too_close_to_tell": 1}}, "HSE06-D3(BJ) against r²SCAN+rVV10": {"on_each_member's_sign": {"agree": 3, "disagree": 0}, "on_each_pair's_order": {"agree": 2, "disagree": 0, "too_close_to_tell": 1}, "mean_difference": 0.0867, "mean_absolute_difference_as_percent_of_the_mean_size": 4.1, "mean_absolute_difference_in_changes_between_members_as_percent_of_their_mean_size": 40.0}, "rev-vdW-DF2 against r²SCAN+rVV10": {"on_each_member's_sign": {"agree": 3, "disagree": 0}, "on_each_pair's_order": {"agree": 2, "disagree": 0, "too_close_to_tell": 1}, "mean_difference": -0.137, "mean_absolute_difference_as_percent_of_the_mean_size": 6.5, "mean_absolute_difference_in_changes_between_members_as_percent_of_their_mean_size": 20.0}, "ωB97M-V against r²SCAN+rVV10": {"on_each_member's_sign": {"agree": 3, "disagree": 0}, "on_each_pair's_order": {"agree": 2, "disagree": 0, "too_close_to_tell": 1}, "mean_difference": 0.19, "mean_absolute_difference_as_percent_of_the_mean_size": 9.0, "mean_absolute_difference_in_changes_between_members_as_percent_of_their_mean_size": 40.0}, "CCSD(T) on a cluster against r²SCAN+rVV10": {"on_each_member's_sign": {"agree": 3, "disagree": 0}, "on_each_pair's_order": {"agree": 2, "disagree": 0, "too_close_to_tell": 1}, "mean_difference": 0.163, "mean_absolute_difference_as_percent_of_the_mean_size": 7.8, "mean_absolute_difference_in_changes_between_members_as_percent_of_their_mean_size": 60.0}, "RPBE against r²SCAN+rVV10": {"on_each_member's_sign": {"agree": 3, "disagree": 0}, "on_each_pair's_order": {"agree": 0, "disagree": 2, "too_close_to_tell": 1}, "mean_difference": -0.133, "mean_absolute_difference_as_percent_of_the_mean_size": 6.3, "mean_absolute_difference_in_changes_between_members_as_percent_of_their_mean_size": 220.0}}}, {"quantity": "the largest rise on the whole way from the reactants to the products, any desorption included, in eV", "methods_and_checks": ["Plane-wave PAW DFT on slabs in the DFT code, with no zero-point terms. A learned potential proposed the structures, r²SCAN+rVV10 converged them, and any other method is a single point on those. This sort of step hasn't been checked against measurements. Where 17 of our saddles' energies from the gas were set against experiments, mostly for small molecules on silicon and metals, r²SCAN+rVV10 was off by 0.38 eV on average (70% of their mean size), and too low in 16. On the same structures the error was 0.30 eV (55%) in rev-vdW-DF2, 0.28 eV (51%) in RPBE. RPBE has no dispersion term, so can put a state that dispersion binds, as it does a large adsorbed molecule, far too high. The methods' agreement is therefore also counted without it. A value “on a cluster” is a hybrid's on the slab, corrected to the named method on a cluster that is cut from it, and so isn't independent of that hybrid's."], "members": [{"member": "strained by −3.0% in its plane", "note": "Its value was withheld."}, {"member": "strained by −1.5% in its plane", "note": "Its own record lists a doubt.", "r²SCAN+rVV10": 2.09, "CCSD(T) on a cluster": 2.24, "HSE06-D3(BJ)": 2.17, "rev-vdW-DF2": 1.95, "RPBE": 2.16, "ωB97M-V": 2.27}, {"member": "none", "r²SCAN+rVV10": 2.08, "CCSD(T) on a cluster": 2.24, "HSE06-D3(BJ)": 2.16, "rev-vdW-DF2": 1.94, "RPBE": 2.17, "ωB97M-V": 2.27}, {"member": "strained by +1.5% in its plane", "note": "Its own record lists a doubt.", "r²SCAN+rVV10": 2.13, "CCSD(T) on a cluster": 2.31, "HSE06-D3(BJ)": 2.23, "rev-vdW-DF2": 2.0, "RPBE": 2.11, "ωB97M-V": 2.33}, {"member": "strained by +3.0% in its plane", "note": "Its value was withheld."}], "agreement": {"margin": 0.03, "all methods but CCSD(T) on a cluster and RPBE": {"on_each_member's_sign": {"agree": 3, "disagree": 0}, "on_each_pair's_order": {"agree": 2, "disagree": 0, "too_close_to_tell": 1}}, "all methods": {"on_each_member's_sign": {"agree": 3, "disagree": 0}, "on_each_pair's_order": {"agree": 0, "disagree": 2, "too_close_to_tell": 1}}, "HSE06-D3(BJ) against r²SCAN+rVV10": {"on_each_member's_sign": {"agree": 3, "disagree": 0}, "on_each_pair's_order": {"agree": 2, "disagree": 0, "too_close_to_tell": 1}, "mean_difference": 0.0867, "mean_absolute_difference_as_percent_of_the_mean_size": 4.1, "mean_absolute_difference_in_changes_between_members_as_percent_of_their_mean_size": 40.0}, "rev-vdW-DF2 against r²SCAN+rVV10": {"on_each_member's_sign": {"agree": 3, "disagree": 0}, "on_each_pair's_order": {"agree": 2, "disagree": 0, "too_close_to_tell": 1}, "mean_difference": -0.137, "mean_absolute_difference_as_percent_of_the_mean_size": 6.5, "mean_absolute_difference_in_changes_between_members_as_percent_of_their_mean_size": 20.0}, "ωB97M-V against r²SCAN+rVV10": {"on_each_member's_sign": {"agree": 3, "disagree": 0}, "on_each_pair's_order": {"agree": 2, "disagree": 0, "too_close_to_tell": 1}, "mean_difference": 0.19, "mean_absolute_difference_as_percent_of_the_mean_size": 9.0, "mean_absolute_difference_in_changes_between_members_as_percent_of_their_mean_size": 40.0}, "CCSD(T) on a cluster against r²SCAN+rVV10": {"on_each_member's_sign": {"agree": 3, "disagree": 0}, "on_each_pair's_order": {"agree": 2, "disagree": 0, "too_close_to_tell": 1}, "mean_difference": 0.163, "mean_absolute_difference_as_percent_of_the_mean_size": 7.8, "mean_absolute_difference_in_changes_between_members_as_percent_of_their_mean_size": 60.0}, "RPBE against r²SCAN+rVV10": {"on_each_member's_sign": {"agree": 3, "disagree": 0}, "on_each_pair's_order": {"agree": 0, "disagree": 2, "too_close_to_tell": 1}, "mean_difference": 0.0467, "mean_absolute_difference_as_percent_of_the_mean_size": 2.9, "mean_absolute_difference_in_changes_between_members_as_percent_of_their_mean_size": 220.0}}}, {"quantity": "the saddle's energy from the gas, in eV", "methods_and_checks": ["Plane-wave PAW DFT on slabs in the DFT code, with no zero-point terms. A learned potential proposed the structures, r²SCAN+rVV10 converged them, and any other method is a single point on those. This sort of step hasn't been checked against measurements. Where 17 of our saddles' energies from the gas were set against experiments, mostly for small molecules on silicon and metals, r²SCAN+rVV10 was off by 0.38 eV on average (70% of their mean size), and too low in 16. On the same structures the error was 0.30 eV (55%) in rev-vdW-DF2, 0.28 eV (51%) in RPBE. RPBE has no dispersion term, so can put a state that dispersion binds, as it does a large adsorbed molecule, far too high. The methods' agreement is therefore also counted without it. A value “on a cluster” is a hybrid's on the slab, corrected to the named method on a cluster that is cut from it, and so isn't independent of that hybrid's."], "members": [{"member": "strained by −3.0% in its plane", "note": "Its value was withheld."}, {"member": "strained by −1.5% in its plane", "note": "Its own record lists a doubt.", "r²SCAN+rVV10": 1.92, "CCSD(T) on a cluster": 2.0, "HSE06-D3(BJ)": 1.89, "rev-vdW-DF2": 1.77, "RPBE": 2.16, "ωB97M-V": 2.03}, {"member": "none", "r²SCAN+rVV10": 1.89, "CCSD(T) on a cluster": 1.98, "HSE06-D3(BJ)": 1.86, "rev-vdW-DF2": 1.74, "RPBE": 2.17, "ωB97M-V": 2.0}, {"member": "strained by +1.5% in its plane", "note": "Its own record lists a doubt.", "r²SCAN+rVV10": 1.93, "CCSD(T) on a cluster": 2.04, "HSE06-D3(BJ)": 1.92, "rev-vdW-DF2": 1.79, "RPBE": 2.11, "ωB97M-V": 2.05}, {"member": "strained by +3.0% in its plane", "note": "Its value was withheld."}], "agreement": {"margin": 0.03, "all methods but CCSD(T) on a cluster and RPBE": {"on_each_member's_sign": {"agree": 3, "disagree": 0}, "on_each_pair's_order": {"agree": 1, "disagree": 0, "too_close_to_tell": 2}}, "all methods": {"on_each_member's_sign": {"agree": 3, "disagree": 0}, "on_each_pair's_order": {"agree": 0, "disagree": 2, "too_close_to_tell": 1}}, "HSE06-D3(BJ) against r²SCAN+rVV10": {"on_each_member's_sign": {"agree": 3, "disagree": 0}, "on_each_pair's_order": {"agree": 1, "disagree": 0, "too_close_to_tell": 2}, "mean_difference": -0.0233, "mean_absolute_difference_as_percent_of_the_mean_size": 1.2, "mean_absolute_difference_in_changes_between_members_as_percent_of_their_mean_size": null}, "rev-vdW-DF2 against r²SCAN+rVV10": {"on_each_member's_sign": {"agree": 3, "disagree": 0}, "on_each_pair's_order": {"agree": 1, "disagree": 0, "too_close_to_tell": 2}, "mean_difference": -0.147, "mean_absolute_difference_as_percent_of_the_mean_size": 7.7, "mean_absolute_difference_in_changes_between_members_as_percent_of_their_mean_size": null}, "ωB97M-V against r²SCAN+rVV10": {"on_each_member's_sign": {"agree": 3, "disagree": 0}, "on_each_pair's_order": {"agree": 1, "disagree": 0, "too_close_to_tell": 2}, "mean_difference": 0.113, "mean_absolute_difference_as_percent_of_the_mean_size": 5.9, "mean_absolute_difference_in_changes_between_members_as_percent_of_their_mean_size": null}, "CCSD(T) on a cluster against r²SCAN+rVV10": {"on_each_member's_sign": {"agree": 3, "disagree": 0}, "on_each_pair's_order": {"agree": 1, "disagree": 0, "too_close_to_tell": 2}, "mean_difference": 0.0933, "mean_absolute_difference_as_percent_of_the_mean_size": 4.9, "mean_absolute_difference_in_changes_between_members_as_percent_of_their_mean_size": null}, "RPBE against r²SCAN+rVV10": {"on_each_member's_sign": {"agree": 3, "disagree": 0}, "on_each_pair's_order": {"agree": 0, "disagree": 1, "too_close_to_tell": 2}, "mean_difference": 0.233, "mean_absolute_difference_as_percent_of_the_mean_size": 12.2, "mean_absolute_difference_in_changes_between_members_as_percent_of_their_mean_size": null}}}, {"quantity": "the adsorption energy, in eV", "methods_and_checks": ["Plane-wave PAW DFT on slabs in the DFT code, with no zero-point terms. A learned potential proposed the structures, r²SCAN+rVV10 converged them, and any other method is a single point on those. This sort of step hasn't been checked against measurements. Where 17 of our saddles' energies from the gas were set against experiments, mostly for small molecules on silicon and metals, r²SCAN+rVV10 was off by 0.38 eV on average (70% of their mean size), and too low in 16. On the same structures the error was 0.30 eV (55%) in rev-vdW-DF2, 0.28 eV (51%) in RPBE. RPBE has no dispersion term, so can put a state that dispersion binds, as it does a large adsorbed molecule, far too high. The methods' agreement is therefore also counted without it. A value “on a cluster” is a hybrid's on the slab, corrected to the named method on a cluster that is cut from it, and so isn't independent of that hybrid's."], "members": [{"member": "strained by −3.0% in its plane", "note": "Its own record lists a doubt.", "r²SCAN+rVV10": -0.16, "CCSD(T) on a cluster": -0.23, "HSE06-D3(BJ)": -0.27, "rev-vdW-DF2": -0.16, "RPBE": 0.17, "ωB97M-V": -0.23}, {"member": "strained by −1.5% in its plane", "note": "Its own record lists a doubt.", "r²SCAN+rVV10": -0.17, "CCSD(T) on a cluster": -0.24, "HSE06-D3(BJ)": -0.28, "rev-vdW-DF2": -0.18, "RPBE": 0.18, "ωB97M-V": -0.25}, {"member": "none", "r²SCAN+rVV10": -0.19, "CCSD(T) on a cluster": -0.26, "HSE06-D3(BJ)": -0.3, "rev-vdW-DF2": -0.19, "RPBE": 0.18, "ωB97M-V": -0.27}, {"member": "strained by +1.5% in its plane", "note": "Its own record lists a doubt.", "r²SCAN+rVV10": -0.2, "CCSD(T) on a cluster": -0.27, "HSE06-D3(BJ)": -0.31, "rev-vdW-DF2": -0.21, "RPBE": 0.18, "ωB97M-V": -0.28}, {"member": "strained by +3.0% in its plane", "note": "Its own record lists a doubt.", "r²SCAN+rVV10": -0.21, "CCSD(T) on a cluster": -0.28, "HSE06-D3(BJ)": -0.32, "rev-vdW-DF2": -0.22, "RPBE": 0.17, "ωB97M-V on a cluster": -0.29}], "agreement": {"margin": 0.03, "all methods but CCSD(T) on a cluster and RPBE and ωB97M-V on a cluster": {"on_each_member's_sign": {"agree": 5, "disagree": 0}, "on_each_pair's_order": {"agree": 3, "disagree": 0, "too_close_to_tell": 7}}, "all methods": {"on_each_member's_sign": {"agree": 0, "disagree": 5}, "on_each_pair's_order": {"agree": 0, "disagree": 0, "too_close_to_tell": 10}}, "HSE06-D3(BJ) against r²SCAN+rVV10": {"on_each_member's_sign": {"agree": 5, "disagree": 0}, "on_each_pair's_order": {"agree": 3, "disagree": 0, "too_close_to_tell": 7}, "mean_difference": -0.11, "mean_absolute_difference_as_percent_of_the_mean_size": 59.1, "mean_absolute_difference_in_changes_between_members_as_percent_of_their_mean_size": null}, "rev-vdW-DF2 against r²SCAN+rVV10": {"on_each_member's_sign": {"agree": 5, "disagree": 0}, "on_each_pair's_order": {"agree": 3, "disagree": 0, "too_close_to_tell": 7}, "mean_difference": -0.006, "mean_absolute_difference_as_percent_of_the_mean_size": 3.2, "mean_absolute_difference_in_changes_between_members_as_percent_of_their_mean_size": null}, "ωB97M-V against r²SCAN+rVV10": {"on_each_member's_sign": {"agree": 4, "disagree": 0}, "on_each_pair's_order": {"agree": 1, "disagree": 0, "too_close_to_tell": 5}, "mean_difference": -0.0775, "mean_absolute_difference_as_percent_of_the_mean_size": 43.1, "mean_absolute_difference_in_changes_between_members_as_percent_of_their_mean_size": null}, "CCSD(T) on a cluster against r²SCAN+rVV10": {"on_each_member's_sign": {"agree": 5, "disagree": 0}, "on_each_pair's_order": {"agree": 3, "disagree": 0, "too_close_to_tell": 7}, "mean_difference": -0.07, "mean_absolute_difference_as_percent_of_the_mean_size": 37.6, "mean_absolute_difference_in_changes_between_members_as_percent_of_their_mean_size": null}, "RPBE against r²SCAN+rVV10": {"on_each_member's_sign": {"agree": 0, "disagree": 5}, "on_each_pair's_order": {"agree": 0, "disagree": 0, "too_close_to_tell": 10}, "mean_difference": 0.362, "mean_absolute_difference_as_percent_of_the_mean_size": 194.6, "mean_absolute_difference_in_changes_between_members_as_percent_of_their_mean_size": null}}}, {"quantity": "the reaction energy, in eV", "methods_and_checks": ["Plane-wave PAW DFT on slabs in the DFT code, with no zero-point terms. A learned potential proposed the structures, r²SCAN+rVV10 converged them, and any other method is a single point on those. This sort of step hasn't been checked against measurements. Where 17 of our saddles' energies from the gas were set against experiments, mostly for small molecules on silicon and metals, r²SCAN+rVV10 was off by 0.38 eV on average (70% of their mean size), and too low in 16. On the same structures the error was 0.30 eV (55%) in rev-vdW-DF2, 0.28 eV (51%) in RPBE. RPBE has no dispersion term, so can put a state that dispersion binds, as it does a large adsorbed molecule, far too high. The methods' agreement is therefore also counted without it. A value “on a cluster” is a hybrid's on the slab, corrected to the named method on a cluster that is cut from it, and so isn't independent of that hybrid's."], "members": [{"member": "strained by −3.0% in its plane", "note": "Its own record lists a doubt.", "r²SCAN+rVV10": -0.29, "CCSD(T) on a cluster": -0.29, "HSE06-D3(BJ)": -0.41, "rev-vdW-DF2": -0.33, "RPBE": -0.05, "ωB97M-V": -0.25}, {"member": "strained by −1.5% in its plane", "note": "Its own record lists a doubt.", "r²SCAN+rVV10": -0.3, "CCSD(T) on a cluster": -0.3, "HSE06-D3(BJ)": -0.41, "rev-vdW-DF2": -0.34, "RPBE": -0.08, "ωB97M-V": -0.25}, {"member": "none", "r²SCAN+rVV10": -0.3, "CCSD(T) on a cluster": -0.29, "HSE06-D3(BJ)": -0.41, "rev-vdW-DF2": -0.34, "RPBE": -0.09, "ωB97M-V": -0.25}, {"member": "strained by +1.5% in its plane", "note": "Its own record lists a doubt.", "r²SCAN+rVV10": -0.3, "CCSD(T) on a cluster": -0.3, "HSE06-D3(BJ)": -0.41, "rev-vdW-DF2": -0.34, "RPBE": -0.1, "ωB97M-V": -0.25}, {"member": "strained by +3.0% in its plane", "note": "Its own record lists a doubt.", "r²SCAN+rVV10": -0.27, "CCSD(T) on a cluster": -0.29, "HSE06-D3(BJ)": -0.37, "rev-vdW-DF2": -0.31, "RPBE": -0.07, "ωB97M-V on a cluster": -0.25}], "agreement": {"margin": 0.03, "all methods but CCSD(T) on a cluster and RPBE and ωB97M-V on a cluster": {"on_each_member's_sign": {"agree": 5, "disagree": 0}, "on_each_pair's_order": {"agree": 0, "disagree": 0, "too_close_to_tell": 10}}, "all methods": {"on_each_member's_sign": {"agree": 5, "disagree": 0}, "on_each_pair's_order": {"agree": 0, "disagree": 0, "too_close_to_tell": 10}}, "HSE06-D3(BJ) against r²SCAN+rVV10": {"on_each_member's_sign": {"agree": 5, "disagree": 0}, "on_each_pair's_order": {"agree": 0, "disagree": 0, "too_close_to_tell": 10}, "mean_difference": -0.11, "mean_absolute_difference_as_percent_of_the_mean_size": 37.7, "mean_absolute_difference_in_changes_between_members_as_percent_of_their_mean_size": null}, "rev-vdW-DF2 against r²SCAN+rVV10": {"on_each_member's_sign": {"agree": 5, "disagree": 0}, "on_each_pair's_order": {"agree": 0, "disagree": 0, "too_close_to_tell": 10}, "mean_difference": -0.04, "mean_absolute_difference_as_percent_of_the_mean_size": 13.7, "mean_absolute_difference_in_changes_between_members_as_percent_of_their_mean_size": null}, "ωB97M-V against r²SCAN+rVV10": {"on_each_member's_sign": {"agree": 4, "disagree": 0}, "on_each_pair's_order": {"agree": 0, "disagree": 0, "too_close_to_tell": 6}, "mean_difference": 0.0475, "mean_absolute_difference_as_percent_of_the_mean_size": 16.0, "mean_absolute_difference_in_changes_between_members_as_percent_of_their_mean_size": null}, "CCSD(T) on a cluster against r²SCAN+rVV10": {"on_each_member's_sign": {"agree": 5, "disagree": 0}, "on_each_pair's_order": {"agree": 0, "disagree": 0, "too_close_to_tell": 10}, "mean_difference": -0.002, "mean_absolute_difference_as_percent_of_the_mean_size": 2.1, "mean_absolute_difference_in_changes_between_members_as_percent_of_their_mean_size": null}, "RPBE against r²SCAN+rVV10": {"on_each_member's_sign": {"agree": 5, "disagree": 0}, "on_each_pair's_order": {"agree": 0, "disagree": 0, "too_close_to_tell": 10}, "mean_difference": 0.214, "mean_absolute_difference_as_percent_of_the_mean_size": 73.3, "mean_absolute_difference_in_changes_between_members_as_percent_of_their_mean_size": null}}}]}